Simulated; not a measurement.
{"formula": "MgS", "space_group": "Fm-3m", "property": "point defect", "of": {"defect": "Dy on Mg's site"}, "method": {"name": "HSE06 supercell at one k-point, with the atoms held where r²SCAN left them after a search in PBEsol, and corrected for its size, with the 4f electrons of Dy held in the core, as many as Dy³⁺ has", "program": "VASP 6.6.1, with our DFT code for the band gap and the permittivities, and pydefect 0.10.1 for the correction", "known_error": "This sort of defect wasn't checked systematically, but donors' levels deeper than 0.1 eV were 0.3 eV from measured ones on average, and anion vacancies' 0.5 eV; any level at which the 4f shell of Dy gains or loses an electron is missing, and so is any charge that needs one."}, "notes": ["Charges from +1 to −1 were calculated, in a supercell of 54 atoms whose images lie 11.0 Å apart. There, at one mean-value k-point, away from Γ, VASP relaxed seven defect structures with PBEsol, and then, with r²SCAN, the best at each charge that the defect held. A relaxation stops, often at its first step in the second functional, once it is predicted to gain under 4 meV more in the first or 8 meV in the second, and that gain is counted. One that runs out of steps may have up to 50 meV left. The size correction (after Kumagai and Oba) uses a static permittivity of 14.5.", "The 4f electrons of Dy are held in the core, so any band edge, level or trapping that they would bring is left out.", "A DX centre isn't ruled out, since the search has missed that deep state of charge −1 in other such donors. Only the nearest neighbours are listed, so longer bonds may be left out.", "The remaining notes are on the crystal's structure and ground state.", "The gap in r²SCAN is typically 20 to 30% too narrow, by our tests."], "caution": "Some of these results are doubtful; see the notes after them.", "values": {"host_band_gap_eV": 3.81, "stable_charges": [1, 0], "further_charges_may_be_stable": true, "transition_levels": [{"charges": "+1/0", "above_valence_band_eV": 3.78, "below_conduction_band_eV": 0.02, "kind": "shallow donor"}]}, "structure": {"cell": {"a": 5.204}, "sites": [["Mg", "4a", 0, 0, 0], ["S", "4b", 0.5, 0.5, 0.5]], "relaxed_in": "r²SCAN", "starting_structure": "a measured one from the Crystallography Open Database"}, "ground_state": {"method": "r²SCAN", "program": "our DFT code", "energy_above_hull_meV_per_atom": 0, "magnetic_order": "none"}, "notes_on_the_results": {"notes": ["VASP then ran HSE06 on two of the defect's structures and on the perfect cell, with the atoms held. Those are the states that were stable in r²SCAN or might become so, and the hybrid hasn't tested any other charge. The valence-band top is the perfect cell's highest level, moved by r²SCAN's step from its k-point to the true top, and the gap of 3.8 eV is HSE06's by our DFT code.", "As the Fermi level rises through the gap, the defect's charge goes from +1 to 0. (+1/0) is shallow: no deeper state of its electron was found, and a hydrogen-like model with a calculated band mass of 0.36 free-electron masses binds it by roughly 0.023 eV. No negative state was found to be stable in the gap (but no starting structure put a second electron into the first one's distortion).", "Counting from the valence-band top, the study from r²SCAN's energies, in the same gap, has (+1/0) at 3.58 eV. That study's energy at a charge of 0 isn't plain r²SCAN's, whose self-interaction tends to spread a carrier. The trapped electron's energy is taken from its orbital, as calculated in the same structure without that carrier.", "At a charge of +1, it has 6 S at 2.67 Å, where Mg had 6 S at 2.60 Å.", "A shallow level's depth isn't the hybrid's own, since the model takes its mass and permittivity from the study in r²SCAN. HSE06 often makes so wide a gap too narrow, by a few tenths of an eV or, in the widest, by over 2 eV, so levels may lie further from one edge or both than is given, and one just inside the true gap may be missed.", "The remaining notes are on the crystal's structure and ground state.", "Learned potentials relaxed some other structures of this formula and put them higher, and DFT didn't calculate them, so one may still be lower."]}, "run_times": {"this_property": ["Our DFT code, r²SCAN single point (2 atoms, 6×6×6 k-mesh): 3 s on 4 vCPUs (Intel Xeon).", "Our DFT code, HSE06 single point with band energies (2 atoms, 5×5×5 k-mesh, bands at 3 k-points): 2 s on 16 vCPUs (AMD EPYC 9R45).", "Our DFT code, r²SCAN single point with band energies (2 atoms, 8×8×8 k-mesh, bands at 4 k-points): 6 s on 4 vCPUs (Intel Xeon).", "Our DFT code, r²SCAN DFPT Γ-point phonons, permittivity and Born charges with their ground state (2 atoms, 6×6×6 k-mesh, 6×6×6 k-mesh for the density and further k-points of its own for the field's response): 13 s on 4 vCPUs (Intel Xeon).", "pydefect, finite-size charge corrections, 12 runs: 1 to 3 s each on 4 vCPUs (AMD EPYC), summing to 25 s.", "Its runs, timed or not, include those on the perfect crystal, and the semilocal search for the defect's structures."]}}